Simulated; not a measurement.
{"material": "amorphous Zr₀.₇Ti₀.₃O₂ on GaP", "family": "amorphous insulators on silicon, germanium and other cubic channels", "design": {"channel": "GaP", "host": "Zr", "guest": "Ti", "share": 0.3, "nitrogen": 0}, "what": "one periodic stack of amorphous Zr₀.₇Ti₀.₃O₂ and GaP(001), with two interfaces", "formula": "Ga48Ti12Zr28O92P40", "method": "A stack is periodic, with two abrupt interfaces on GaP(001), and has no native oxide, interlayer, hydrogen or fixed charge. Both of the channel's faces end in Ga. The insulator has just enough extra anions to take the electrons of the faces' cut bonds. The insulator was melted and quenched between the faces by the learned potential PET-MAD, with every mass set to 25 u, under restraints that keep the channel whole, its back bonds free of anions, the anions apart and the film unpolarised. Then r²SCAN relaxed it for up to about eight steps at one k-point, with the channel's inner planes held, and lined up the two sides by the potentials at their atoms. The insulator's edges are medians over 6 cells of the glass alone, which PET-MAD quenched and r²SCAN relaxed. They are from PBE0 with 1/ε∞ of exact exchange, in one snapshot of PET-MAD's zero-point and 300 K vibrations. The channel's edges are HSE06's at r²SCAN's lattice, with the valence edge raised as spin–orbit coupling raises r²SCAN's. The code is our DFT code, but for the channel's lattice and spin–orbit shift and the glass's ε∞, which are VASP's.", "check_against_measurements": {"summary": "This method failed its check, against internal photoemission from one group on 12 channels and photoemission from seven groups on silicon. Between channels, a change in the insulator's conduction edge over the channel's valence edge was 0.68 eV off (root mean square), where 0.5 was allowed and predicting no change gives 0.70. A change of insulator was 0.69 eV off for electrons, against 0.64, and 0.87 for holes, against 0.92. Without silica, both were about twice as far off as predicting no change. Against internal photoemission, the conduction edges of insulators other than silica lay 0.5 eV too low on silicon, on average, and 0.5 eV too high on germanium. Barriers for holes were 0.7 eV too high on average, and Al₂O₃'s and HfO₂'s on silicon 0.9 to 2.3 eV too high. Nine of the alloy channels weren't compared, SiGe among them. The channel's gap, which the barrier for electrons subtracts, is unchecked, as are the density, the permittivity and the bonds.", "properties": {}}, "caveats": ["The potential feels no long-range field, and it sets where the ions near the interface end up, and so the interface's dipole. Melting eight pairs again in r²SCAN moved their mean barriers by up to 0.7 eV, and the standard errors leave that out.", "A stack has a gap if r²SCAN gives it over 0.3 eV at its one k-point. The others are averaged in, and the mean is unsound if they are the majority.", "By our own rule, a cell is partly crystallised if its cations' strongest Bragg peak is over half a perfect crystal's. Glassy ones have 0.15 to 0.4 of it, and some lie between.", "The hybrid's gaps of these glasses can miss those of real films by about 2 eV either way. Silica's is 9.9 eV against a measured 8.9 (Afanas'ev and Stesmans, 2000)."], "this_stack": {"electron_barrier_ev": 0.395, "hole_barrier_ev": 2.344, "r2scan_gap_at_one_k_point_ev": 1.777}, "mean_of_all_stacks": {"electron_barrier_ev": 0.54, "hole_barrier_ev": 2.2, "percent_with_a_gap": 100.0}, "partly_crystallised": false, "strongest_bragg_peak_of_the_cations": 0.406, "mean_atom_of_the_channel_faces": {"bonds_to_insulator_anions": 2.062, "bonds_to_insulator_cations": 0.0, "bonds_along_the_face": 0.0, "share_with_under_four_bonds": 0.0}, "largest_force_left_ev_angstrom": 0.062, "quench_ps": 13.8, "structure_from_learned_potential": {"lattice_angstrom": [[10.9, 0.0, 0.0], [0.0, 10.9, 0.0], [0.0, 0.0, 31.425]], "sites_fractional": [["Ga", 0.9774, 0.9715, 0.4339], ["Ga", 0.2614, 0.2582, 0.4411], ["Ga", 0.9781, 0.4864, 0.4322], ["Ga", 0.2607, 0.7565, 0.4291], ["Ga", 0.4799, 0.9902, 0.4335], ["Ga", 0.7628, 0.2511, 0.4261], ["Ga", 0.5081, 0.4453, 0.4408], ["Ga", 0.7715, 0.7596, 0.4363], ["P", 0.1281, 0.373, 0.3957], ["P", 0.3635, 0.1232, 0.3913], ["P", 0.1237, 0.8721, 0.3891], ["P", 0.3851, 0.6067, 0.3974], ["P", 0.627, 0.3684, 0.3854], ["P", 0.8816, 0.1164, 0.3883], ["P", 0.627, 0.8757, 0.3945], ["P", 0.8757, 0.6266, 0.3881], ["Ga", 0.0035, 0.2487, 0.3479], ["Ga", 0.2459, 0.9981, 0.3464], ["Ga", 0.0007, 0.7487, 0.3459], ["Ga", 0.2527, 0.4992, 0.3496], ["Ga", 0.4937, 0.2447, 0.3466], ["Ga", 0.7467, 0.998, 0.3475], ["Ga", 0.5019, 0.7458, 0.3508], ["Ga", 0.75, 0.5024, 0.3459], ["P", 0.125, 0.125, 0.3035], ["P", 0.375, 0.375, 0.3035], ["P", 0.125, 0.625, 0.3035], ["P", 0.375, 0.875, 0.3035], ["P", 0.625, 0.125, 0.3035], ["P", 0.875, 0.375, 0.3035], ["P", 0.625, 0.625, 0.3035], ["P", 0.875, 0.875, 0.3035], ["Ga", 0.0, 0.0, 0.2601], ["Ga", 0.25, 0.25, 0.2601], ["Ga", 0.0, 0.5, 0.2601], ["Ga", 0.25, 0.75, 0.2601], ["Ga", 0.5, 0.0, 0.2601], ["Ga", 0.75, 0.25, 0.2601], ["Ga", 0.5, 0.5, 0.2601], ["Ga", 0.75, 0.75, 0.2601], ["P", 0.125, 0.375, 0.2168], ["P", 0.375, 0.125, 0.2168], ["P", 0.125, 0.875, 0.2168], ["P", 0.375, 0.625, 0.2168], ["P", 0.625, 0.375, 0.2168], ["P", 0.875, 0.125, 0.2168], ["P", 0.625, 0.875, 0.2168], ["P", 0.875, 0.625, 0.2168], ["Ga", 0.0, 0.25, 0.1734], ["Ga", 0.25, 0.0, 0.1734], ["Ga", 0.0, 0.75, 0.1734], ["Ga", 0.25, 0.5, 0.1734], ["Ga", 0.5, 0.25, 0.1734], ["Ga", 0.75, 0.0, 0.1734], ["Ga", 0.5, 0.75, 0.1734], ["Ga", 0.75, 0.5, 0.1734], ["P", 0.125, 0.125, 0.1301], ["P", 0.375, 0.375, 0.1301], ["P", 0.125, 0.625, 0.1301], ["P", 0.375, 0.875, 0.1301], ["P", 0.625, 0.125, 0.1301], ["P", 0.875, 0.375, 0.1301], ["P", 0.625, 0.625, 0.1301], ["P", 0.875, 0.875, 0.1301], ["Ga", 0.0038, 0.0, 0.0872], ["Ga", 0.2516, 0.2501, 0.0857], ["Ga", 0.0058, 0.5013, 0.0863], ["Ga", 0.2555, 0.7451, 0.0852], ["Ga", 0.4999, 0.0028, 0.0853], ["Ga", 0.7474, 0.2522, 0.0878], ["Ga", 0.5032, 0.5012, 0.0856], ["Ga", 0.7491, 0.7515, 0.0862], ["P", 0.1388, 0.3843, 0.0419], ["P", 0.3817, 0.135, 0.0399], ["P", 0.13, 0.8759, 0.0435], ["P", 0.3923, 0.6319, 0.0404], ["P", 0.6299, 0.3757, 0.0425], ["P", 0.8819, 0.1366, 0.046], ["P", 0.625, 0.8772, 0.0418], ["P", 0.883, 0.631, 0.0448], ["Ga", 0.9905, 0.2778, 0.004], ["Ga", 0.2759, 0.9815, 0.0034], ["Ga", 0.9823, 0.7766, 0.0017], ["Ga", 0.2815, 0.4987, 0.9971], ["Ga", 0.4901, 0.2819, 0.9953], ["Ga", 0.7609, 0.0056, 0.0072], ["Ga", 0.5108, 0.7591, 0.9908], ["Ga", 0.7657, 0.4999, 0.0029], ["O", 0.6682, 0.6095, 0.9745], ["O", 0.2544, 0.7524, 0.8913], ["O", 0.616, 0.8437, 0.6498], ["O", 0.6373, 0.6753, 0.7289], ["O", 0.0661, 0.7586, 0.5671], ["O", 0.3255, 0.7102, 0.5478], ["O", 0.3912, 0.8798, 0.9782], ["Ti", 0.2516, 0.35, 0.5435], ["Zr", 0.6155, 0.6286, 0.7907], ["O", 0.4251, 0.6055, 0.7926], ["Zr", 0.6535, 0.6324, 0.9114], ["O", 0.557, 0.2434, 0.9418], ["Ti", 0.7312, 0.5594, 0.6066], ["O", 0.924, 0.411, 0.8402], ["O", 0.9795, 0.5527, 0.488], ["O", 0.0405, 0.0682, 0.4762], ["Ti", 0.4765, 0.2492, 0.6094], ["O", 0.8478, 0.3838, 0.4505], ["O", 0.8695, 0.8943, 0.9831], ["Zr", 0.5912, 0.9529, 0.8364], ["Zr", 0.2815, 0.4962, 0.6631], ["Ti", 0.4053, 0.6096, 0.5837], ["Zr", 0.3541, 0.8787, 0.5166], ["Zr", 0.1089, 0.9289, 0.586], ["O", 0.237, 0.0008, 0.8682], ["O", 0.8774, 0.8654, 0.4598], ["O", 0.113, 0.934, 0.7191], ["O", 0.1957, 0.246, 0.4968], ["O", 0.7678, 0.0, 0.6082], ["O", 0.4274, 0.3067, 0.7753], ["O", 0.1125, 0.3565, 0.7887], ["O", 0.237, 0.9196, 0.6311], ["O", 0.7142, 0.5992, 0.8456], ["O", 0.117, 0.2962, 0.5723], ["Zr", 0.3051, 0.7229, 0.8283], ["Zr", 0.8213, 0.1618, 0.5759], ["Ti", 0.1217, 0.6638, 0.9165], ["Zr", 0.8508, 0.9265, 0.9176], ["Ti", 0.0119, 0.3881, 0.6149], ["O", 0.4028, 0.3295, 0.6559], ["O", 0.1881, 0.5715, 0.8181], ["O", 0.79, 0.4754, 0.5615], ["O", 0.9446, 0.4523, 0.7266], ["O", 0.6773, 0.8066, 0.809], ["O", 0.1476, 0.6538, 0.6656], ["Zr", 0.2155, 0.826, 0.6827], ["Zr", 0.7358, 0.4032, 0.8491], ["O", 0.2384, 0.488, 0.514], ["Ti", 0.56, 0.3965, 0.677], ["O", 0.5823, 0.2719, 0.8581], ["O", 0.7899, 0.4848, 0.9079], ["O", 0.7319, 0.0574, 0.9509], ["O", 0.5016, 0.8861, 0.5553], ["Zr", 0.1579, 0.134, 0.9077], ["Zr", 0.9744, 0.0119, 0.7467], ["Ti", 0.0485, 0.1634, 0.5204], ["O", 0.4707, 0.0926, 0.627], ["O", 0.3011, 0.393, 0.8483], ["O", 0.5265, 0.7647, 0.9309], ["O", 0.8928, 0.2702, 0.6174], ["O", 0.0164, 0.754, 0.8589], ["O", 0.0657, 0.2642, 0.8662], ["O", 0.3735, 0.6659, 0.6372], ["O", 0.7798, 0.7772, 0.8911], ["Zr", 0.9368, 0.3648, 0.9135], ["O", 0.2241, 0.9821, 0.5394], ["Zr", 0.4404, 0.3465, 0.8981], ["O", 0.2285, 0.4494, 0.7257], ["O", 0.8978, 0.2352, 0.5234], ["O", 0.3939, 0.4009, 0.9685], ["Zr", 0.3225, 0.4461, 0.7822], ["O", 0.8064, 0.7077, 0.6065], ["Zr", 0.7733, 0.4944, 0.4985], ["O", 0.8864, 0.3965, 0.9786], ["Zr", 0.5142, 0.7078, 0.6822], ["Zr", 0.9923, 0.6701, 0.624], ["Ti", 0.6615, 0.1483, 0.9054], ["O", 0.4461, 0.5243, 0.6969], ["O", 0.6282, 0.1503, 0.5611], ["O", 0.7964, 0.2503, 0.8018], ["O", 0.035, 0.2296, 0.9497], ["O", 0.7379, 0.0184, 0.8706], ["O", 0.2996, 0.2385, 0.9121], ["Zr", 0.5382, 0.213, 0.5037], ["Zr", 0.8136, 0.8789, 0.6574], ["O", 0.4097, 0.3184, 0.4619], ["O", 0.8975, 0.5102, 0.6417], ["O", 0.4478, 0.8323, 0.8484], ["O", 0.5756, 0.0736, 0.7911], ["O", 0.9901, 0.0647, 0.5679], ["O", 0.009, 0.7514, 0.9445], ["Zr", 0.1193, 0.6265, 0.5225], ["O", 0.5111, 0.0286, 0.8932], ["O", 0.5264, 0.5096, 0.8912], ["O", 0.2015, 0.5999, 0.96], ["O", 0.4562, 0.0518, 0.4894], ["O", 0.8238, 0.6263, 0.7746], ["O", 0.4066, 0.2722, 0.5549], ["O", 0.6147, 0.3309, 0.6246], ["O", 0.7958, 0.2519, 0.8947], ["O", 0.384, 0.8569, 0.4524], ["Zr", 0.0841, 0.9226, 0.839], ["O", 0.1895, 0.7465, 0.4821], ["O", 0.2313, 0.0093, 0.9485], ["O", 0.718, 0.6482, 0.476], ["O", 0.6702, 0.5362, 0.6663], ["O", 0.8857, 0.7214, 0.6867], ["O", 0.3806, 0.7977, 0.7089], ["O", 0.9982, 0.2077, 0.7406], ["Ti", 0.9667, 0.2514, 0.8077], ["O", 0.2083, 0.8401, 0.7998], ["Zr", 0.581, 0.9741, 0.6002], ["Zr", 0.3761, 0.9075, 0.9107], ["Ti", 0.071, 0.3576, 0.7259], ["O", 0.0747, 0.5016, 0.8973], ["O", 0.6381, 0.4415, 0.7927], ["Zr", 0.6019, 0.2503, 0.7785], ["O", 0.9904, 0.8673, 0.6352], ["O", 0.3145, 0.4703, 0.5956], ["O", 0.9335, 0.8796, 0.7928], ["O", 0.8376, 0.9862, 0.706], ["O", 0.5714, 0.594, 0.5874], ["O", 0.6684, 0.1715, 0.4648], ["O", 0.0017, 0.9985, 0.8946], ["O", 0.6054, 0.4124, 0.4907], ["Ti", 0.1326, 0.43, 0.8462], ["Zr", 0.8551, 0.7366, 0.8261], ["O", 0.1141, 0.3773, 0.6617], ["Zr", 0.8141, 0.5786, 0.7119], ["O", 0.0603, 0.5319, 0.5842], ["O", 0.6259, 0.3024, 0.7165], ["O", 0.0188, 0.0883, 0.8093]]}, "structure_after_r2scan": {"lattice_angstrom": [[10.9, 0.0, 0.0], [0.0, 10.9, 0.0], [0.0, 0.0, 31.425]], "sites_fractional": [["Ga", 0.9764, 0.9712, 0.4334], ["Ga", 0.2546, 0.2578, 0.4403], ["Ga", 0.9751, 0.4846, 0.4322], ["Ga", 0.2603, 0.7534, 0.4299], ["Ga", 0.4742, 0.9886, 0.4346], ["Ga", 0.7564, 0.2495, 0.4265], ["Ga", 0.5008, 0.4436, 0.4398], ["Ga", 0.7709, 0.7601, 0.4364], ["P", 0.1243, 0.3733, 0.3947], ["P", 0.3608, 0.1223, 0.3915], ["P", 0.1235, 0.8702, 0.3897], ["P", 0.3834, 0.6049, 0.3973], ["P", 0.6241, 0.3686, 0.3852], ["P", 0.8791, 0.1165, 0.3888], ["P", 0.6243, 0.8759, 0.3954], ["P", 0.8743, 0.6266, 0.3884], ["Ga", 0.0012, 0.2478, 0.3476], ["Ga", 0.2451, 0.9968, 0.3464], ["Ga", 0.0002, 0.748, 0.3459], ["Ga", 0.251, 0.4985, 0.3491], ["Ga", 0.4923, 0.2434, 0.3465], ["Ga", 0.7453, 0.9968, 0.3477], ["Ga", 0.5012, 0.7458, 0.3508], ["Ga", 0.7493, 0.5017, 0.3459], ["P", 0.125, 0.125, 0.3035], ["P", 0.375, 0.375, 0.3035], ["P", 0.125, 0.625, 0.3035], ["P", 0.375, 0.875, 0.3035], ["P", 0.625, 0.125, 0.3035], ["P", 0.875, 0.375, 0.3035], ["P", 0.625, 0.625, 0.3035], ["P", 0.875, 0.875, 0.3035], ["Ga", 0.0, 0.0, 0.2601], ["Ga", 0.25, 0.25, 0.2601], ["Ga", 0.0, 0.5, 0.2601], ["Ga", 0.25, 0.75, 0.2601], ["Ga", 0.5, 0.0, 0.2601], ["Ga", 0.75, 0.25, 0.2601], ["Ga", 0.5, 0.5, 0.2601], ["Ga", 0.75, 0.75, 0.2601], ["P", 0.125, 0.375, 0.2168], ["P", 0.375, 0.125, 0.2168], ["P", 0.125, 0.875, 0.2168], ["P", 0.375, 0.625, 0.2168], ["P", 0.625, 0.375, 0.2168], ["P", 0.875, 0.125, 0.2168], ["P", 0.625, 0.875, 0.2168], ["P", 0.875, 0.625, 0.2168], ["Ga", 0.0, 0.25, 0.1734], ["Ga", 0.25, 0.0, 0.1734], ["Ga", 0.0, 0.75, 0.1734], ["Ga", 0.25, 0.5, 0.1734], ["Ga", 0.5, 0.25, 0.1734], ["Ga", 0.75, 0.0, 0.1734], ["Ga", 0.5, 0.75, 0.1734], ["Ga", 0.75, 0.5, 0.1734], ["P", 0.125, 0.125, 0.1301], ["P", 0.375, 0.375, 0.1301], ["P", 0.125, 0.625, 0.1301], ["P", 0.375, 0.875, 0.1301], ["P", 0.625, 0.125, 0.1301], ["P", 0.875, 0.375, 0.1301], ["P", 0.625, 0.625, 0.1301], ["P", 0.875, 0.875, 0.1301], ["Ga", 0.001, 0.0014, 0.087], ["Ga", 0.2492, 0.2504, 0.0862], ["Ga", 0.0029, 0.5023, 0.0863], ["Ga", 0.2522, 0.7469, 0.0852], ["Ga", 0.4985, 0.0025, 0.0857], ["Ga", 0.7449, 0.2542, 0.0876], ["Ga", 0.5007, 0.5021, 0.0856], ["Ga", 0.747, 0.7528, 0.0864], ["P", 0.1314, 0.3802, 0.0419], ["P", 0.3771, 0.1327, 0.0407], ["P", 0.124, 0.875, 0.0427], ["P", 0.3853, 0.6301, 0.0403], ["P", 0.6251, 0.3769, 0.0413], ["P", 0.8756, 0.1355, 0.0456], ["P", 0.6175, 0.8732, 0.0417], ["P", 0.8779, 0.6313, 0.0443], ["Ga", 0.9787, 0.2796, 0.0035], ["Ga", 0.2714, 0.9803, 0.0034], ["Ga", 0.9753, 0.7758, 0.0005], ["Ga", 0.2716, 0.4942, 0.9986], ["Ga", 0.4797, 0.2803, 0.9967], ["Ga", 0.7527, 0.0027, 0.0077], ["Ga", 0.5037, 0.7518, 0.9897], ["Ga", 0.755, 0.5071, 0.0014], ["O", 0.6512, 0.6226, 0.9758], ["O", 0.2384, 0.7416, 0.8911], ["O", 0.5882, 0.844, 0.6496], ["O", 0.6131, 0.6731, 0.7278], ["O", 0.0422, 0.7508, 0.5656], ["O", 0.3069, 0.7161, 0.5575], ["O", 0.3809, 0.8739, 0.9775], ["Ti", 0.2395, 0.3411, 0.5457], ["Zr", 0.5979, 0.63, 0.7906], ["O", 0.4091, 0.6258, 0.7927], ["Zr", 0.6406, 0.633, 0.9112], ["O", 0.5316, 0.2314, 0.9425], ["Ti", 0.702, 0.5549, 0.6037], ["O", 0.8803, 0.4077, 0.8463], ["O", 0.988, 0.5441, 0.4885], ["O", 0.0442, 0.069, 0.4746], ["Ti", 0.4228, 0.2667, 0.6151], ["O", 0.8425, 0.3841, 0.4501], ["O", 0.8635, 0.8952, 0.9821], ["Zr", 0.5661, 0.9513, 0.8359], ["Zr", 0.2559, 0.4837, 0.6677], ["Ti", 0.3778, 0.58, 0.5795], ["Zr", 0.3419, 0.8735, 0.5182], ["Zr", 0.0893, 0.9206, 0.5851], ["O", 0.2088, 0.9978, 0.8676], ["O", 0.8777, 0.8651, 0.4601], ["O", 0.0764, 0.9313, 0.719], ["O", 0.1799, 0.2601, 0.4957], ["O", 0.7485, 0.9968, 0.6089], ["O", 0.4017, 0.294, 0.7692], ["O", 0.0578, 0.35, 0.7904], ["O", 0.2112, 0.9152, 0.6318], ["O", 0.6971, 0.5967, 0.8453], ["O", 0.1011, 0.2853, 0.5725], ["Zr", 0.2776, 0.7253, 0.8265], ["Zr", 0.8085, 0.1498, 0.5727], ["Ti", 0.1102, 0.6524, 0.9169], ["Zr", 0.8319, 0.9244, 0.9175], ["Ti", 0.989, 0.3823, 0.6146], ["O", 0.3736, 0.3231, 0.6696], ["O", 0.179, 0.5591, 0.8117], ["O", 0.7723, 0.4704, 0.561], ["O", 0.9094, 0.4414, 0.7242], ["O", 0.6541, 0.8045, 0.8105], ["O", 0.1246, 0.6494, 0.6638], ["Zr", 0.1786, 0.8243, 0.6833], ["Zr", 0.6922, 0.4011, 0.8548], ["O", 0.2616, 0.501, 0.5286], ["Ti", 0.5314, 0.3984, 0.682], ["O", 0.5526, 0.2558, 0.8593], ["O", 0.7691, 0.4887, 0.9129], ["O", 0.7131, 0.0493, 0.9513], ["O", 0.487, 0.8913, 0.5564], ["Zr", 0.1338, 0.1279, 0.9085], ["Zr", 0.94, 0.0161, 0.7446], ["Ti", 0.039, 0.1625, 0.5194], ["O", 0.442, 0.1046, 0.6252], ["O", 0.2979, 0.3886, 0.8423], ["O", 0.5045, 0.756, 0.928], ["O", 0.8705, 0.2642, 0.6145], ["O", 1.0, 0.7558, 0.8554], ["O", 0.0388, 0.2632, 0.8664], ["O", 0.3688, 0.6211, 0.6378], ["O", 0.7653, 0.7731, 0.8911], ["Zr", 0.9159, 0.3679, 0.913], ["O", 0.2094, 0.9748, 0.54], ["Zr", 0.4191, 0.3366, 0.8999], ["O", 0.1997, 0.4409, 0.7294], ["O", 0.8876, 0.2287, 0.5208], ["O", 0.382, 0.3968, 0.9685], ["Zr", 0.3327, 0.4558, 0.7756], ["O", 0.7783, 0.7007, 0.6046], ["Zr", 0.7641, 0.4908, 0.4976], ["O", 0.8793, 0.403, 0.9788], ["Zr", 0.4889, 0.7057, 0.6813], ["Zr", 0.9679, 0.6625, 0.6231], ["Ti", 0.6394, 0.1401, 0.9065], ["O", 0.4189, 0.518, 0.7096], ["O", 0.6225, 0.1403, 0.5578], ["O", 0.7611, 0.2556, 0.8032], ["O", 0.0128, 0.2273, 0.9488], ["O", 0.7151, 0.0143, 0.8709], ["O", 0.2648, 0.2486, 0.9092], ["Zr", 0.5271, 0.2108, 0.5037], ["Zr", 0.7858, 0.8706, 0.6563], ["O", 0.4005, 0.3199, 0.4617], ["O", 0.8706, 0.503, 0.6396], ["O", 0.4177, 0.8377, 0.8467], ["O", 0.5537, 0.0693, 0.7897], ["O", 0.9761, 0.057, 0.5654], ["O", 0.9963, 0.7424, 0.9434], ["Zr", 0.1155, 0.6241, 0.525], ["O", 0.4893, 0.0216, 0.8941], ["O", 0.5298, 0.4878, 0.8909], ["O", 0.1873, 0.5902, 0.9608], ["O", 0.4424, 0.0533, 0.4895], ["O", 0.7986, 0.6228, 0.7729], ["O", 0.3878, 0.2595, 0.554], ["O", 0.5664, 0.3368, 0.626], ["O", 0.7666, 0.2529, 0.8982], ["O", 0.3815, 0.8536, 0.454], ["Zr", 0.0575, 0.9283, 0.8355], ["O", 0.1953, 0.7377, 0.4843], ["O", 0.2233, 0.0122, 0.9484], ["O", 0.7194, 0.6485, 0.4767], ["O", 0.6345, 0.5399, 0.6636], ["O", 0.8614, 0.712, 0.6845], ["O", 0.3471, 0.789, 0.7052], ["O", 0.9838, 0.1959, 0.7281], ["Ti", 0.9304, 0.2572, 0.816], ["O", 0.1811, 0.8419, 0.7972], ["Zr", 0.5586, 0.9872, 0.6004], ["Zr", 0.357, 0.9, 0.9108], ["Ti", 0.0402, 0.3497, 0.7261], ["O", 0.0673, 0.4955, 0.8927], ["O", 0.5863, 0.4407, 0.7976], ["Zr", 0.5756, 0.2475, 0.7794], ["O", 0.9673, 0.8575, 0.6339], ["O", 0.3012, 0.4235, 0.603], ["O", 0.9034, 0.8813, 0.7926], ["O", 0.8028, 0.977, 0.7051], ["O", 0.5424, 0.5781, 0.5784], ["O", 0.6559, 0.1713, 0.4638], ["O", 0.9777, 0.0006, 0.8928], ["O", 0.5971, 0.4137, 0.4898], ["Ti", 0.1327, 0.4206, 0.8427], ["Zr", 0.8371, 0.7336, 0.8252], ["O", 0.0886, 0.375, 0.6621], ["Zr", 0.7859, 0.5712, 0.7102], ["O", 0.0455, 0.5243, 0.5847], ["O", 0.6188, 0.3149, 0.7187], ["O", 0.9873, 0.0939, 0.8063]]}, "definitions": "The barrier for holes is the channel's valence edge less the insulator's, and that for electrons is the insulator's conduction edge less the channel's. By our own rule, the glass's valence edge passes over one filled level for every 20 anions, which in oxides usually puts it 0.2 to 0.7 eV under the highest, and with nitrogen can put it further. Its conduction edge passes over up to as many empty levels that are spread over fewer than ten atoms.", "run_times": ["r²SCAN and HSE06 on the channel's crystal in our DFT code (8 atoms): 15 s on 16 vCPUs (AMD EPYC).", "melt, quench and vibrations of the glass with PET-MAD, 6 runs (99 atoms): 1,515 to 1,631 s each on 4 vCPUs (AMD EPYC).", "r²SCAN relaxation of the glass in our DFT code, 6 runs (99 atoms): 95 to 451 s each on 16 vCPUs (AMD EPYC, Intel Xeon).", "levels of the glass in our DFT code, once with HSE06 and twice with dielectric-dependent PBE0, 6 runs (99 atoms): 178 to 382 s each on 16 vCPUs (AMD EPYC, Intel Xeon).", "melt and quench of the insulator on the channel with PET-MAD, 10 runs (220 atoms): 742 to 2,290 s each on 16 vCPUs (AMD EPYC, Intel Xeon).", "r²SCAN relaxation of the stack in our DFT code, 10 runs (220 atoms): 167 to 318 s each on 16 vCPUs (AMD EPYC, Intel Xeon)."]}